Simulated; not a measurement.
{"formula": "NaLiMnO3", "space_group": "C2/m", "property": "magnetic ground state among collinear orders", "method": {"name": "r²SCAN+U (U = 1.7 eV on Mn)", "program": "dft", "known_error": "On oxides and halides with a U in our tests, it told rightly whether a magnet has a net moment or is an antiferromagnet in 158 of 184, missed measured ordered moments by 0.3 μB on average, and gave an order to 10 of 11 that really have none. Its competing phases and elements may have used any of our builds. Put on one zero, their energies agreed within 0.13 meV per atom in nine of ten, but about one magnetic run in fifty ended in another state."}, "notes": ["The moments are spins alone, and a site's is that within a sphere whose radius is about 0.4 of its atom's shortest bond.", "In our tests on oxides, the gap in r²SCAN with a U missed measured ones by 0.5 eV on average, and was about as often too wide as too narrow."], "caution": "Some of these results are doubtful; see the notes after them.", "structure": {"cell": {"a": 5.058, "b": 8.668, "c": 5.32, "beta": 106.86}, "sites": [["Na", "4g", 0, 0.3424, 0], ["Li", "2a", 0, 0, 0], ["Li", "2d", 0, 0.5, 0.5], ["Mn", "4h", 0, 0.1673, 0.5], ["O", "4i", 0.1928, 0, 0.7133], ["O", "8j", 0.2422, 0.3239, 0.7007]], "relaxed_in": "r²SCAN+U (U = 1.7 eV on Mn)", "starting_structure": "a calculated one, made by putting other elements into a structure from the Materials Project or the Crystallography Open Database and relaxing it with the learned potential PET-OMat"}, "values": {"magnetic_order": "ferromagnetic", "kind_of_order_is_decided_in_this_method": false, "net_moment_μB_per_formula_unit": 3.0, "magnetisation_T": 0.63, "site_moments_μB": {"Mn": 2.66}, "list_of_orders": [{"order": "parallel spins", "energy_meV_per_magnetic_atom": 0}, {"order": "spins opposed in none of the Mn–Mn pairs at 2.90 Å and all at 5.32 Å", "energy_meV_per_magnetic_atom": 0.2}, {"order": "spins opposed in 1/3 of the Mn–Mn pairs at 2.90 Å and none at 5.32 Å", "energy_meV_per_magnetic_atom": 2.2}, {"order": "spins opposed in 1/3 of the Mn–Mn pairs at 2.90 Å and all at 5.32 Å", "energy_meV_per_magnetic_atom": 2.2}, {"order": "spins opposed in all of the Mn–Mn pairs at 2.90 Å and none at 5.32 Å", "energy_meV_per_magnetic_atom": 3.6}]}, "ground_state": {"method": "r²SCAN+U", "program": "dft", "energy_above_hull_meV_per_atom": 15}, "notes_on_the_results": {"notes": ["By their coarse meshes of k-points, the list's energies can be several meV off.", "The magnetic order is undecided, since the lowest states are too close to rank with confidence. One of them has opposed spins and no net moment, and the values are for another.", "This is the lowest state found from 14 collinear starts. The list's distances and energies, per Mn, are from rougher runs with fewer k-points, on the structure relaxed from parallel spins. With the full k-points, and relaxed only where that promised a gain, the best other state lies 0.3 meV per Mn higher. The gap depends on the order: in r²SCAN+U and on the same k-points, another state, with opposed spins and no net moment, has a gap that is 0.26 eV wider. The list leaves out further states, from +2.4 up."]}}